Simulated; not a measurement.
{"fragment": "Al(CH3)3I", "formula": "AlC3H9I", "face": "Al₃Sc(111)", "about": "Part of a network of reactions for the thermal atomic layer deposition of Al3Sc on itself. The slab was cut from the crystal at rev-vdW-DF2's lattice (a = 4.094 Å), and is 7.3 Å thick, with its lowest 50% of atoms held and Al and Sc outermost. In rev-vdW-DF2 it had the lowest surface energy of 9 endings of 5 low-index faces that aren't polar, each in its smallest cell, at chemical potentials midway between those of the film's equilibria with its two neighbouring solids. In rev-vdW-DF2's tests of this slab with Cl, CO and an adatom, a finer k-mesh than the energies' moved an energy of adsorption by up to 0.03 eV (2.3%), a wider cell (where the site was the same) by 0.04 eV (2.8%), and more held layers by 0.11 eV (7.6%), where the percentages are of those energies' mean size.", "method": "Plane-wave PAW DFT. rev-vdW-DF2 made the structures and vibrations, from starts that learned potentials proposed, and r²SCAN+rVV10, optB88-vdW and RPBE are single points on those structures. optB88-vdW is close kin to rev-vdW-DF2, so their agreement shows little, and RPBE has no dispersion, so it binds large fragments too weakly. A star marks what is adsorbed. Each fragment is alone in its cell on a clean face, where a film that grows is crowded and rough. Energies are electronic, with no zero-point energy unless they say so. The slab is Al48Sc16, with its lowest 32 atoms held, in a cell of 1.16 nm² by 27.5 Å, with a dipole correction. Its k-mesh is 2×2 shifted for structures and 3×3 shifted for energies, which are extrapolated from a Gaussian smearing of 0.2 eV. Each energy had a search for lower electronic states. rev-vdW-DF2's also tested for a magnet, and the other methods have spin only where it found one. Free molecules and solids were relaxed in rev-vdW-DF2 too, in cells and meshes of their own, and each method has one cutoff for them and the slab. Atoms count as bonded within 1.22 times the sum of their covalent radii plus 0.1 Å, and hollows of different stacking aren't told apart. Wavenumbers are with the slab held still, so by the reduced mass the stretch of a bond to one of its atoms is too low, by up to about half where that atom is much the lighter.", "search": "The learned potential PET-MAD relaxed 112 starts, which were made by docking it at random sites. It then tried 96 changes to the lowest. Another learned potential relaxed 144 more starts. DFT relaxed 6 of the proposed structures.", "known_errors": ["Against 9 binding energies of H, O and small molecules on Ru, Rh and Ir, derived from measurements, the mean absolute error was 0.33 eV (29% of the mean size) in rev-vdW-DF2, 0.49 (43%) in r²SCAN+rVV10, 0.33 (29%) in optB88-vdW and 0.29 (25%) in RPBE. In rev-vdW-DF2, all of them were too strong. RPBE's error is mostly that of NH₃ and two alkanes, which it binds too weakly or not at all. In rev-vdW-DF2, 7 differences between them of over 0.2 eV (0.61 on average) were 25% off, and 100% had the right sign. So rev-vdW-DF2 missed our pass mark (0.2 eV and 25%, with differences under 50% off and 85% right in sign). Trends between faces are barely tested. No measured case had a halogen, a precursor or a large ligand, or was on Mo or a compound.", "In all 26 whole reactions that were checked against tabulated enthalpies (of metal halides, carbonyls and RuO₄), all four methods put the way from the gaseous precursor to the film too far uphill, by a mean 1.6 to 1.9 eV a molecule (47% to 57% of the mean size). Their spread doesn't show this error, and how it's shared among the steps is unknown.", "A random 75 early fragments were searched again, about three times as hard and from another seed. In rev-vdW-DF2 that found a state over 0.1 eV lower (3% of a mean formation energy) in 6 of them, by at most 0.8 eV. The larger ones among them had had about 50 to 65 starts on PET-MAD, where later ones have 112."], "first_starts_that_became_something_else_on_PET-MAD": {"Al(CH3)3* + I*": 52, "Al(CH3)2I* + CH3*": 18, "Al(CH3)2* + CH3* + I*": 1}, "formation_energy_eV": {"reaction": "Al(solid) + 3 CH4(g) + HI(g) → Al(CH3)3I* + 2 H2(g)", "rev-vdW-DF2": -0.62, "r²SCAN+rVV10": -0.56, "optB88-vdW": -0.94, "RPBE": 0.65, "range": "1.59 eV, 230% of their mean size (0.38 eV without RPBE)", "signs": "differ, but only by RPBE's"}, "in_rev-vdW-DF2": {"bonded": "C to 1 Sc; I to 2 Al and 1 Sc", "bonds_to_the_slab_Å": {"C10–Sc(s)": [2.78], "I14–Sc(s)": [2.97], "I14–Al(s)": [3.1, 3.17]}, "own_bonds_Å": {"Al1–C2": 1.97, "Al1–C6": 1.97, "Al1–C10": 2.01, "Al1–I14": 3.1}, "bader_charge_e": -0.74, "bader_charges_e": {"Al1": 2.23, "C2": -0.72, "C6": -0.72, "C10": -0.72, "I14": -0.65}, "work_function_eV": {"clean": 4.43, "with_it": 4.54}, "d_band_centre_of_the_bonded_atoms_when_clean_eV": 1.95, "largest_move_of_a_slab_atom_Å": 0.17, "wavenumbers_cm-1": "20 27 41 63 69 78 87 92 100 121 123 140 167 192 251 501 558 569 600 610 655 686 717 790 1060 1177 1185 1366 1393 1396 1400 1403 1408 2789 2876 2907 2924 2969 2988 2992 2998 3009", "poses_and_their_eV_above_it_on_the_structures_mesh": [["C to 1 Sc; I to 2 Al and 1 Sc", 0.0], ["C to 1 Sc; I to 2 Al and 1 Sc", 0.03]], "structure_Å": "Al1 0.00 0.00 3.94; C2 0.63 -1.87 3.95; H3 0.80 -2.25 2.93; H4 -0.13 -2.52 4.42; H5 1.56 -2.00 4.52; C6 0.24 1.23 5.45; H7 0.14 2.29 5.15; H8 -0.53 1.04 6.22; H9 1.22 1.12 5.94; C10 -1.52 0.42 2.70; H11 -1.21 1.28 2.07; H12 -2.45 0.70 3.22; H13 -1.72 -0.50 2.10; I14 2.43 1.18 2.43; Sc(s) -1.91 0.46 -0.05; Sc(s) 3.85 0.47 -0.08; Al(s) 0.93 0.37 -0.16; Al(s) 2.46 3.09 -0.10"}, "run_times": ["a search for a fragment's poses with the learned potential PET-MAD (78 atoms): 1,108 s on 16 vCPUs (AMD EPYC).", "relaxations with a learned potential, and not DFT (78 atoms): 39 s on one shared H100.", "rev-vdW-DF2 relaxation of a slab, 7 runs (64 to 78 atoms): 17 to 356 s each on 16 vCPUs (AMD EPYC).", "rev-vdW-DF2 single point on a slab, with a search for lower electronic states, 3 runs (64 to 78 atoms): 16 to 301 s each on 16 vCPUs (AMD EPYC).", "r²SCAN+rVV10 single point on a slab, with a search for lower electronic states, 2 runs (64 to 78 atoms): 87 to 166 s each on 16 vCPUs (AMD EPYC).", "optB88-vdW single point on a slab, with a search for lower electronic states, 2 runs (64 to 78 atoms): 23 to 36 s each on 16 vCPUs (AMD EPYC).", "RPBE single point on a slab, with a search for lower electronic states, 2 runs (64 to 78 atoms): 19 to 35 s each on 16 vCPUs (AMD EPYC).", "rev-vdW-DF2 force constants of an adsorbate by finite differences in the DFT code, 3 runs (78 atoms): 319 to 403 s each on 16 vCPUs (AMD EPYC)."]}